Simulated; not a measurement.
{"formula": "RbDyS2", "space_group": "R-3m", "property": "point defect", "of": {"defect": "Fe on Dy's site"}, "method": {"name": "DD-RSH-CAM supercell at one k-point, with the atoms held where r²SCAN+rVV10 left them after a search in PBEsol, and corrected for its size", "program": "VASP 6.6.1, with our DFT code for the band gap and the permittivities, and pydefect 0.10.1 for the correction", "known_error": "Only four levels of V to Ni in semiconductors were checked, which were 0.5 eV from measured ones on average and up to 1.2."}, "notes": ["Charges from +3 to −3 were calculated, in a supercell of 48 atoms whose images lie 11.3 Å apart. There, at one mean-value k-point, away from Γ, VASP relaxed 39 defect structures with PBEsol, and then, with r²SCAN+rVV10, the best at each charge that the defect held. A relaxation stops, often at its first step in the second functional, once it is predicted to gain under 4 meV more in the first or 8 meV in the second, and that gain is counted. One that runs out of steps may have up to 50 meV left. The size correction (after Kumagai and Oba) uses a static permittivity of 7.3 to 13.0 by axis.", "Where Fe has a partly filled d or f shell, its levels are less sure, since its structures and spins come from semilocal functionals, and a hybrid too can misplace such a shell.", "Only the nearest neighbours are listed, so longer bonds may be left out.", "The remaining notes are on the crystal's structure and ground state.", "Dy is calculated as trivalent, with its 4f electrons held in the core, so their moment and levels are left out. Its PAW file is pslibrary's, regenerated with an added f projector that was set by agreement with VASP.", "The gap in r²SCAN+rVV10 is usually too narrow, but the 4f levels that are left out, above all Pr's and Tb's, can really lie inside a wide gap, and make the real one narrower still."], "caution": "Some of these results are doubtful; see the notes after them.", "values": {"host_band_gap_eV": 3.95, "stable_charges": [3, 0, -1], "transition_levels": [{"charges": "+3/0", "above_valence_band_eV": 0.33, "below_conduction_band_eV": 3.62}, {"charges": "0/-1", "above_valence_band_eV": 1.93, "below_conduction_band_eV": 2.02}]}, "structure": {"cell": {"a": 4.036, "c": 22.828}, "sites": [["Rb", "3a", 0, 0, 0], ["Dy", "3b", 0, 0, 0.5], ["S", "6c", 0, 0, 0.2312]], "relaxed_in": "r²SCAN+rVV10", "starting_structure": "a measured one from the Crystallography Open Database"}, "ground_state": {"method": "r²SCAN+rVV10", "program": "our DFT code", "energy_above_hull_meV_per_atom": 0, "magnetic_order_without_4f_moments": "none"}, "notes_on_the_results": {"notes": ["VASP then ran DD-RSH-CAM on six of the defect's structures and on the perfect cell, with the atoms held. Those are the states that were stable in r²SCAN or might become so, with any other spin that lay lowest in PBEsol but that neither of the two could hold, and the hybrid hasn't tested any other charge. The valence-band top is the perfect cell's highest level, moved by r²SCAN's step from its k-point to the true top, and the gap of 3.9 eV is DD-RSH-CAM's by our DFT code. The 4f electrons of Dy are held in the core, so any band edge, level or trapping that they would bring is left out. DD-RSH-CAM's share of exact exchange falls from 100% at short range to 22% at long range, which is the inverse of the crystal's electronic permittivity, and is half way between at 0.4 Å.", "As the Fermi level rises through the gap, the defect's charge goes from +3 to 0, then −1. (+3/0) lies 0.33 eV above the valence-band top and 3.62 eV below the conduction-band bottom. It takes more than one electron at once (negative U), and there the charge +2 lies 0.62 eV higher and +1 lies 0.17 eV higher. (0/−1) lies 1.93 eV above the valence-band top and 2.02 eV below the conduction-band bottom.", "Counting from the valence-band top, the study from r²SCAN+rVV10's energies, in HSE06's gap of 3.2 eV, has (+2/+1) at 0.15 eV; (+1/0) at 0.37 eV; (0/−1) at 1.84 eV. That puts (+2/+1) 3.04 eV, (+1/0) 2.82 eV and (0/−1) 1.36 eV below HSE06's conduction-band bottom.", "At a charge of −1, with four unpaired electrons and 98% of the atoms' spin on one Fe, it has 6 S at 2.60 to 2.70 Å, where Dy had 6 S at 2.76 Å. At a charge of 0, with five unpaired electrons and 91% of the atoms' spin on one Fe, it has 6 S at 2.58 Å, where Dy had 6 S at 2.76 Å. At a charge of +3, with four unpaired electrons and 92% of the atoms' spin on one Fe, it has 6 S at 2.29 to 2.58 Å, where Dy had 6 S at 2.76 Å, and lies 0.5 Å off the site, and 2 S atoms have moved 0.8 Å towards the defect's site, and two S have formed a bond of 2.15 Å.", "At a charge of +3, DD-RSH-CAM leaves a force of 0.9 eV/Å, net of any in the perfect cell, on an atom, so that state might gain up to some tenths of an eV by relaxing."]}, "run_times": {"this_property": ["Our DFT code, r²SCAN DFPT permittivity and Born charges with their ground state (4 atoms, 100 k-points, 240-point k-mesh for the field's response in a reduced basis, 1,400-point k-mesh for the sum of the electric susceptibility): 2.0 min on 4 vCPUs (AMD EPYC).", "Our DFT code, RPA@r²SCAN dielectric matrix at one q-point with its ground state (4 atoms, 4 k-points, 964 empty bands, 150 eV screening cutoff): 6 s on 16 vCPUs (AMD EPYC).", "Our DFT code, DD-RSH-CAM single point (4 atoms, 100 k-points): 14 s on 16 vCPUs (AMD EPYC).", "Our DFT code, r²SCAN single point, 2 runs (4 atoms): 5 s (100 k-points) and 6 s (432 k-points) on 4 vCPUs (AMD EPYC).", "Our DFT code, r²SCAN single point with band energies, 3 runs (4 atoms): from 5 s (100 k-points, bands at 8 k-points) to 6 s (196 k-points, bands at 4 k-points) on 4 vCPUs (AMD EPYC), summing to 17 s.", "Our DFT code, HSE06 single point (4 atoms, 100 k-points): 11 s on 16 vCPUs (AMD EPYC).", "Our DFT code, r²SCAN DFPT Γ-point phonons, permittivity and Born charges with their ground state (4 atoms, 100 k-points, 240-point k-mesh for the field's response in a reduced basis, 1,400-point k-mesh for the sum of the electric susceptibility): 2.7 min on 4 vCPUs (AMD EPYC).", "pydefect, finite-size charge corrections, 47 runs: 1 to 3 s each on 4 vCPUs (AMD EPYC), summing to 1.9 min.", "Its runs, timed or not, include those on the perfect crystal, and the semilocal search for the defect's structures."]}}